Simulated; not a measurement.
{"formula": "Ca2PbAlF9", "space_group": "P-1", "property": "orbital make-up of the electronic states", "method": {"name": "r²SCAN+rVV10, with Löwdin's projections of the states", "program": "our DFT code", "known_error": "In our tests on 61 crystals, our DFT code and VASP agreed within 0.05 eV on a centre and 1 point on a share nine times in ten, but another choice of orbitals often changes a share by 10 to 60% of itself, and typically moves a centre by 0.1 eV, or by 0.3 for an early metal's d and 0.7 for a metal's p."}, "notes": ["Our DFT code projects the states on free atoms' orbitals, made orthogonal by Löwdin's method, and our own script averages over energy, so counts and shares are approximate.", "A shell's centre is the mean energy of the middle 80% of its filled states, over all its element's atoms, and its marks are the means around their 10% and 90% points. Its count includes its share of the bonds, so a formally empty shell has one too.", "What a shell has below the lowest energy that is counted, as in the 2s bands of N, O and F, is left out, so its count can be short.", "Energies are from the valence-band top, and states are counted down to −12 eV, or −17 for Pb 6s. A shell may have gaps between its marks, so its centre is a mean and needn't be a level. Weight in a distant band can pull a mark far out, and the centre too.", "The shares of the highest filled and the lowest empty state are means over any states that are degenerate with them. Those within 0.3 eV can differ, since a flatter band nearby can outweigh that state.", "The rest of the states lies in shells that aren't named, such as most elements' outer s, or in no orbital, as between the atoms. Most metals' empty p shells aren't projected on, so their neighbours' counts and shares take in part of that weight.", "The empty d shell of Ca is projected on for the shares, and not for the counts.", "The d shell of Ca is wide enough to take in part of the neighbours' states, so its weight in the filled states can be too high.", "These states are calculated without spin–orbit coupling, which would split Pb 6p.", "The remaining notes are on the crystal's structure and ground state.", "Without spin–orbit coupling, the gap in r²SCAN+rVV10 of a halide of Tl or Pb is typically about 10% too narrow.", "With spin–orbit coupling a gap in r²SCAN+rVV10 is usually too narrow, so it needn't be nearer the real one than the gap without."], "values": {"filled_shells": {"Pb 6s": {"electrons_per_atom": 1.9, "centre_eV": -3.71, "lower_mark_eV": -6.0, "upper_mark_eV": -0.1}, "Pb 6p": {"electrons_per_atom": 0.6, "centre_eV": -2.82, "lower_mark_eV": -4.0, "upper_mark_eV": -1.0}, "Al 3p": {"electrons_per_atom": 0.5, "centre_eV": -3.79, "lower_mark_eV": -4.8, "upper_mark_eV": -2.6}, "F 2p": {"electrons_per_atom": 5.7, "centre_eV": -2.26, "lower_mark_eV": -4.0, "upper_mark_eV": -1.1}}, "shares_within_0.3_eV_of_the_valence_band_top_percent": {"F 2p": 64, "Pb 6s": 31, "Pb 6p": 3, "Ca 3d": 1, "the rest": 1}, "shares_within_0.3_eV_of_the_conduction_band_bottom_percent": {"Pb 6p": 76, "F 2p": 8, "Ca 3d": 2, "Al 3p": 1, "Pb 6s": 1, "the rest": 12}, "shares_of_the_highest_filled_state_percent": {"F 2p": 65, "Pb 6s": 29, "Pb 6p": 4, "Ca 3d": 1, "the rest": 1}, "shares_of_the_lowest_empty_state_percent": {"Pb 6p": 77, "F 2p": 7, "Ca 3d": 1, "Al 3p": 1, "the rest": 14}}, "structure": {"cell": {"a": 5.318, "b": 5.321, "c": 12.128, "alpha": 91.74, "beta": 100.88, "gamma": 91.45}, "sites": [["Ca", "2i", 0.0417, 0.2587, 0.1144], ["Ca", "2i", 0.4493, 0.2344, 0.8861], ["Pb", "2i", 0.2771, 0.7761, 0.6043], ["Al", "2i", 0.2042, 0.7074, 0.3188], ["F", "2i", 0.0415, 0.9089, 0.4018], ["F", "2i", 0.0855, 0.3915, 0.7783], ["F", "2i", 0.1538, 0.4496, 0.4053], ["F", "2i", 0.2506, 0.0108, 0.0054], ["F", "2i", 0.2516, 0.507, 0.001], ["F", "2i", 0.2547, 0.8874, 0.7897], ["F", "2i", 0.2591, 0.9518, 0.2251], ["F", "2i", 0.3732, 0.4977, 0.2351], ["F", "2i", 0.4954, 0.2029, 0.592]], "relaxed_in": "r²SCAN+rVV10", "starting_structure": "a measured one from the Crystallography Open Database"}, "ground_state": {"method": "r²SCAN+rVV10", "program": "our DFT code", "energy_above_hull_meV_per_atom": 0, "magnetic_order": "none"}, "run_times": {"this_property": ["Our DFT code, r²SCAN+rVV10 single point with density of states, 2 runs (26 atoms, 75 k-points, 605-point k-mesh for the density of states): 66 to 90 s each on 16 vCPUs (AMD EPYC).", "Of these, the runs added for the analysis of the shells (methods run: r²SCAN+rVV10) used 24 vCPU-minutes.", "Of these, the runs added for the analysis of the band edges (methods run: r²SCAN+rVV10) used 18 vCPU-minutes.", "A calculation may also rest on runs that weren't added for it."]}}